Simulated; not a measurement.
{"formula": "YPd4Ga8", "space_group": "I4/mmm", "property": "relaxed structure and formation energy", "method": {"name": "r²SCAN", "program": "dft", "known_error": "On alloys and other crystals with few anions or none in our tests, it missed measured formation enthalpies by 0.05 eV per atom and volumes by 1.5% on average. Its competing phases and elements may have used any of our builds. Put on one zero, their energies agreed within 0.13 meV per atom in nine of ten, but about one magnetic run in fifty ended in another state."}, "notes": ["A learned potential took the relaxation's first steps, and DFT finished it. No distortion of lower symmetry was looked for, except any that an order of spins or orbitals brings, so the crystal may be unstable against one.", "The hull is built from a list of measured and predicted phases of these elements, in the same method. Most of those were relaxed by a learned potential and then loosely by DFT, which in a few left the potential's cell as it was.", "In our tests the cohesive energies of 22 transition metals missed by 0.4 eV per atom on average, and a compound carries its elements' errors in proportion.", "The states at the Fermi level are averaged over about 0.1 eV.", "A label such as Ga1 counts that element's sites, in the structure's order.", "The formation energy is relative to hcp Y (ferromagnetic in r²SCAN, unlike the real metal; the moments lower that metal by about 40 meV per Y atom), fcc Pd (ferromagnetic in r²SCAN, unlike the real metal; the moments lower that metal by about 10 meV per Pd atom) and α-Ga.", "Our list of phases has no other structure of this formula, so none was compared."], "structure": {"cell": {"a": 8.736, "c": 5.533}, "sites": [["Y", "2a", 0, 0, 0], ["Pd", "8f", 0.25, 0.25, 0.25], ["Ga", "8i", 0.3493, 0, 0], ["Ga", "8j", 0.2812, 0.5, 0]], "relaxed_in": "r²SCAN", "before_relaxation": {"source": "a calculated one from the Alexandria database", "space_group": "I4/mmm", "cell": {"a": 8.851, "c": 5.573}, "sites": [["Y", "2a", 0, 0, 0], ["Pd", "8f", 0.25, 0.25, 0.25], ["Ga", "8i", 0.3486, 0, 0], ["Ga", "8j", 0.2836, 0.5, 0]]}}, "values": {"formation_energy_eV_per_atom": -0.555, "energy_above_hull_meV_per_atom": 55, "cohesive_energy_eV_per_atom": 3.88, "band_gap_eV": 0.0, "states_at_fermi_level_per_eV_per_atom": 0.27, "unenhanced_sommerfeld_coefficient_mJ_per_K2_per_mol_of_atoms": 0.64, "density_g_per_cm3": 8.43, "volume_Å3_per_atom": 16.24, "magnetic_order": "none", "dimensions_of_bonding": 3, "is_polar": false, "nearest_neighbours_Å": {"Pd–Ga": 2.6, "Ga–Ga": 2.63, "Y–Ga": 3.05}, "neighbours": {"Y": "12 Ga (4 at 3.05 and 8 at 3.36 Å) and 8 Pd at 3.38 Å", "Pd": "8 Ga (4 at 2.60 and 4 at 2.73 Å), 2 Pd at 2.77 Å and 2 Y at 3.38 Å [icosahedron]", "Ga1": "5 Ga (1 at 2.63, 2 at 2.79 and 2 at 2.99 Å), 4 Pd at 2.73 Å and 1 Y at 3.05 Å", "Ga2": "4 Pd at 2.60 Å, 6 Ga (2 at 2.70, 2 at 2.79 and 2 at 2.99 Å) and 2 Y at 3.36 Å"}, "lowest_mixture_of_other_formulas": [{"formula": "YPd3Ga8", "space_group": "R-3m", "share_of_atoms": 0.577, "formation_energy_eV_per_atom": -0.564, "structure_is_by_analogy": true}, {"formula": "PdGa", "space_group": "P2_13", "share_of_atoms": 0.288, "formation_energy_eV_per_atom": -0.656, "structure_is_from": "the Materials Project"}, {"formula": "Y3Pd2Ga9", "space_group": "Immm", "share_of_atoms": 0.135, "formation_energy_eV_per_atom": -0.712, "structure_is_by_analogy": true}], "energy_above_that_mixture_meV_per_atom": 55}, "notes_on_the_results": {"notes": ["No lower state came from starting with parallel spins."]}, "run_times": {"relaxation_and_ground_state": ["The learned potential PET-MAD, first guess at the structure, which DFT may not use (13 atoms): 10 s on 4 vCPUs (AMD EPYC).", "r²SCAN single point, 5 runs (13 atoms): from 12 s (45 k-points, spin-polarised) to 20 s (384 k-points) on 4 vCPUs (AMD EPYC), summing to 83 s.", "r²SCAN relaxation (13 atoms, 180 k-points, 5 steps): 13 s on 16 vCPUs (AMD EPYC).", "r²SCAN single point with band energies (13 atoms, 256 k-points, bands at 139 k-points): 14 s on 16 vCPUs (AMD EPYC).", "Together these used 13 vCPU-minutes."]}}